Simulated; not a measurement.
{"material": "amorphous Zr₀.₈Nb₀.₂O₂.₁ on GaN", "family": "amorphous insulators on GaN and silicon carbide", "design": {"channel": "GaN", "host": "Zr", "guest": "Nb", "share": 0.2, "nitrogen": 0}, "what": "band alignment of amorphous Zr₀.₈Nb₀.₂O₂.₁ on GaN(0001)", "method": "The line-up is the mean of 10 stacks in r²SCAN, and the insulator's edges are the median of 6 vibrating cells in dielectric-dependent PBE0. All were quenched with the learned potential PET-MAD. The channel's edges are HSE06's, with spin–orbit coupling. The code is our DFT code, but for the channel's lattice and spin–orbit shift and the permittivity, which are VASP's. The interfaces are abrupt, with no interlayer. A stack has a gap if r²SCAN gives it over 0.3 eV at its one k-point. The others are averaged in, and the barriers are unsound if they are the majority. The optical permittivity is from r²SCAN in VASP.", "check_against_measurements": {"summary": "Barriers for holes were compared with 18 photoemission values from three groups, mostly of simple oxides on GaN. A change of insulator within one group's values was 0.63 eV off, against 1.03 eV for predicting no change, but among the metal oxides alone it was hardly better than predicting no change. Barriers for electrons failed the same check (1.6 eV off, no better than no change), and oxynitrides, the interface's own dipole and the other properties are unchecked.", "properties": {"barrier for holes": {"bar": "missed, with an error in a change of 0.63 eV, where 0.5 was allowed and predicting no change gives 1.03", "least_change_taken_as_resolved": "0.65 eV"}}, "failed": {"barrier for electrons": "an error in a change of 1.63 eV, against a bar of 0.50 and 1.60 for predicting no change"}}, "known_limit": "Against 12 measured cases on GaN and SiC, ten of this method's conduction edges were within about 0.8 eV, as often high as low. MgO's was about 3 eV too low, and that of an oxide of Al and Ti 1.5 eV too high. So a change in the barrier for electrons between insulators was no better than predicting none.", "caveats": ["By our own rule, a cell is partly crystallised if its cations' strongest Bragg peak is over half a perfect crystal's. Glassy ones have 0.15 to 0.4 of it, and some lie between.", "The hybrid's gaps of these glasses can miss those of real films by about 2 eV either way. Silica's is 9.9 eV against a measured 8.9 (Afanas'ev and Stesmans, 2000), and MgO's barriers on GaN are 2.3 eV for holes and 0.1 for electrons, against a measured 1.2 and 2.8 (Supardan and colleagues, 2019)."], "against_photoemission": "This very pair wasn't compared. In the check's ZrO₂ on GaN, the insulator's conduction edge over the channel's valence edge is 0.32 eV below one group's measured value, and the barrier for holes is 0.75 eV above one group's measured value. This design may miss by another amount.", "percent_of_stacks_with_a_gap": 100.0, "channel_gap_ev": 3.154, "values": {"electron_barrier_ev": 1.119, "hole_barrier_ev": 0.998, "insulator_gap_ev": 5.271, "density_g_cm3": 4.962, "optical_permittivity": 4.45}, "standard_errors_of_sampling": {"electron_barrier_ev": 0.107, "hole_barrier_ev": 0.112, "insulator_gap_ev": 0.099, "density_g_cm3": 0.083, "optical_permittivity": 0.074}, "partly_crystallised_but_counted_with_the_rest": {"stacks": "2 of 10", "cells_of_the_glass": "0 of 6"}, "definitions": "The barrier for holes is the channel's valence edge less the insulator's, and that for electrons is the insulator's conduction edge less the channel's. By our own rule, the glass's valence edge passes over one filled level for every 20 anions, which in oxides usually puts it 0.2 to 0.7 eV under the highest, and with nitrogen can put it further. Its conduction edge passes over up to as many empty levels that are spread over fewer than ten atoms.", "run_times": ["r²SCAN and HSE06 on the channel's crystal in our DFT code (4 atoms): 11 s on 16 vCPUs (Intel Xeon).", "melt, quench and vibrations of the glass with PET-MAD, 6 runs (93 atoms): 754 to 887 s each on 4 vCPUs (Intel Xeon).", "r²SCAN relaxation of the glass in our DFT code, 6 runs (93 atoms): 118 to 529 s each on 16 vCPUs (AMD EPYC, Intel Xeon).", "levels of the glass in our DFT code, once with HSE06 and twice with dielectric-dependent PBE0, 6 runs (93 atoms): 171 to 803 s each on 16 vCPUs (AMD EPYC, Intel Xeon).", "melt and quench of the insulator on the channel with PET-MAD, 10 runs (270 atoms): 630 to 1,645 s each on 16 vCPUs (AMD EPYC, Intel Xeon).", "r²SCAN relaxation of the stack in our DFT code, 10 runs (360 atoms): 341 to 605 s each on 16 vCPUs (AMD EPYC, Intel Xeon)."]}